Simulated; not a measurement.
{"formula": "SnO", "space_group": "P4/nmm", "property": "a dopant's or impurity's charge states, levels and formation energy", "of": {"defect": "interstitial Zn"}, "series": ["Guests between the atoms in SnO (P4/nmm)", "Zn between the atoms in different crystals"], "results": {"r²SCAN+rVV10": {"method": {"name": "r²SCAN+rVV10 supercell at one k-point, searched from several starting structures in PBEsol, corrected for its size, and set against HSE06's band edges, with the energies of the states that are stable or nearly so from a larger supercell of 100 atoms at four k-points", "program": "VASP 6.6.1 for the supercells and the alignment of the band edges, and our DFT code for the host's permittivities, gap in HSE06 and competing phases, with our own scripts for the search, the relaxations and the size correction", "known_error": "As it's run here, against 10 measured levels of interstitials (all in Si or Ge), this method was 0.08 eV off on average, or 7% of the gap (18% at worst), where guessing mid-gap is 27% off. Any that it didn't find in the gap (2) count as at its edge. That passed our mark. For impurities of all sorts it missed our pass mark in Ge, since it lacked over a fifth of the levels and it often mistook the change from one guest to another: 29 levels were 24% of the gap off on average, and mostly too high. The tests of the method as it's run here weren't blind: the calculation, and our rules for which values count, were refined after results on those cases had been seen, though nothing was fitted to them. Formation energies were checked only for 8 interstitial 3d metals in Si, and were 0.43 eV (16%) from measured ones on average, and mostly too low.", "formation_energies": "They are VASP's, all lowered by 0.12 eV, which is our DFT code's difference from it on single points at a charge of +2, each with its own elements. That is because VASP's PAW files here are lighter."}, "values": {"host_band_gap_in_HSE06_eV": 0.27, "stable_charges": [2, 1, 0], "further_charges_may_be_stable": true, "transition_levels": [{"charges": "+2/+1", "rests_on": "a hydrogen-like model with r²SCAN's band mass", "above_valence_band_eV": 0.23, "below_conduction_band_eV": 0.04, "kind": "shallow donor"}, {"charges": "+1/0", "rests_on": "a hydrogen-like model with r²SCAN's band mass", "above_valence_band_eV": 0.26, "below_conduction_band_eV": 0.01, "kind": "shallow donor"}], "formation_energy_with_fermi_level_at_valence_band_top_eV": {"+2": 2.46, "+1": 2.69, "0": 2.95}, "formation_energy_with_fermi_level_in_mid_gap_eV": 2.73, "growth_for_these_energies": {"favours_the_defect": "most", "chemical_potentials_from_elements_at_0_K_eV": {"Zn": -0.41}, "in_equilibrium_with": ["the phases into which the crystal would decompose, in its place", "elemental Sn", "solid ZnO from the Materials Project", "solid SnO₂ from the Materials Project"]}}, "bader_charges": {"method": "Bader's partition of r²SCAN+rVV10's density in our DFT code, on VASP's structures and spins, in units of e. They are usually much smaller than formal charges.", "by_the_cell's_charge": {"+2": {"guest": 0.22, "nearest_neighbours": [{"element": "Sn", "count": 4, "mean_charge": 1.57, "in_the_perfect_crystal": 1.33}, {"element": "O", "count": 2, "mean_charge": -1.33, "in_the_perfect_crystal": -1.33}]}}}, "second_code": {"method": "Our DFT code repeated the stable states in r²SCAN+rVV10 as single points on VASP's structures and spins, with its own PAW files and its own energies of the elements. It then searched each for a lower electronic state, with the spin free and the atoms held. The structures, the band edges, any change in a larger supercell and any hydrogen-like estimate are taken from the first calculation, so those aren't checked.", "formation_energy_from_the_elements_in_mid_gap": {"VASP_eV": 2.45, "dft_eV": 2.32, "difference_as_percent": -5.0}, "search_by_charge": {"+2": "It found no state more than 0.05 eV lower."}}}, "HSE06": {"method": {"name": "HSE06 supercell at one k-point, with the atoms relaxed from where r²SCAN+rVV10 left them after a search in PBEsol, and corrected for its size, with r²SCAN+rVV10's changes of energy in a larger supercell of 100 atoms at four k-points", "program": "Our DFT code, after the semilocal runs in VASP 6.6.1, with our own scripts for the search, the relaxations and the size correction", "known_error": "As it's run here, against 9 measured levels of interstitials (all in Si or Ge), this method was 0.13 eV off on average, or 12% of the gap (28% at worst), where guessing mid-gap is 26% off. Any that it didn't find in the gap (2) count as at its edge. That missed our pass mark, since it lacked over a fifth of the levels. It gave no value for 1 more. For impurities of all sorts it missed our pass mark in Ge, since it lacked over a fifth of the levels and it often mistook the change from one guest to another: 30 levels were 24% of the gap off on average, and mostly too high. The tests of the method as it's run here weren't blind: the calculation, and our rules for which values count, were refined after results on those cases had been seen, though nothing was fitted to them."}, "values": {"host_band_gap_eV": 0.33, "stable_charges": [2, 1, 0], "further_charges_may_be_stable": true, "transition_levels": [{"charges": "+2/+1", "rests_on": "a hydrogen-like model with r²SCAN's band mass", "above_valence_band_eV": 0.29, "below_conduction_band_eV": 0.04, "kind": "shallow donor"}, {"charges": "+1/0", "rests_on": "a hydrogen-like model with r²SCAN's band mass", "above_valence_band_eV": 0.32, "below_conduction_band_eV": 0.01, "kind": "shallow donor"}]}}, "DD-RSH-CAM": {"method": {"name": "DD-RSH-CAM supercell at one k-point, with the atoms relaxed from where r²SCAN+rVV10 left them after a search in PBEsol, and corrected for its size, with r²SCAN+rVV10's changes of energy in a larger supercell of 100 atoms at four k-points", "program": "Our DFT code, after the semilocal runs in VASP 6.6.1, with our own scripts for the search, the relaxations and the size correction", "known_error": "As it's run here, against 9 measured levels of interstitials (all in Si or Ge), this method was 0.23 eV off on average, or 20% of the gap (54% at worst), and mostly too high, where guessing mid-gap is 26% off. Any that it didn't find in the gap (2) count as at its edge. That missed our pass mark, since it lacked over a fifth of the levels. It gave no value for 1 more. For impurities of all sorts it missed our pass mark in Ge, since it lacked over a fifth of the levels and it often mistook the change from one guest to another: 30 levels were 23% of the gap off on average, and mostly too high. The tests of the method as it's run here weren't blind: the calculation, and our rules for which values count, were refined after results on those cases had been seen, though nothing was fitted to them."}, "values": {"host_band_gap_eV": 0.56, "stable_charges": [2, 1, 0], "further_charges_may_be_stable": true, "transition_levels": [{"charges": "+2/+1", "rests_on": "a hydrogen-like model with r²SCAN's band mass", "above_valence_band_eV": 0.52, "below_conduction_band_eV": 0.04, "kind": "shallow donor"}, {"charges": "+1/0", "rests_on": "a hydrogen-like model with r²SCAN's band mass", "above_valence_band_eV": 0.55, "below_conduction_band_eV": 0.01, "kind": "shallow donor"}]}}}, "agreement": "The functionals r²SCAN+rVV10, HSE06 and DD-RSH-CAM agree that this defect can turn positive (a donor level), and that it is stable at a charge of +2, +1 and 0. A level counts here however deep it is, and needn't dope the crystal. Further charges may be stable in each. Of the levels that can be compared, (+2/+1) differs most: r²SCAN+rVV10, HSE06 and DD-RSH-CAM make it shallow by the same hydrogen-like model, and differ by 8% of the gap. These results aren't independent: the hybrids start from r²SCAN+rVV10's structures and spins, or from each other's, and try no other charge, and r²SCAN+rVV10 takes HSE06's band edges.", "formation_energy_from_the_elements_in_mid_gap": {"about": "The guest comes from its element at 0 K, and any atom that it replaces returns to its own, so no compound limits their chemical potentials. The Fermi level is in the middle of HSE06's gap, and each method has its own lowest charge there. The elements have r²SCAN's structures and magnetic orders in each method, but for weak moments and moves worth under 0.05 eV, and any change that r²SCAN found in a larger supercell is added in each. Unless it's noted otherwise, the r²SCAN and rev-vdW-DF2 values are VASP's, shifted by our DFT code's difference from it on single points in r²SCAN. The HSE06 value comes from the same code and supercells as its levels, with no dispersion forces. The rev-vdW-DF2 value comes from single points in VASP on r²SCAN's structures and spins, at each charge within 0.5 eV of the lowest in r²SCAN. HSE06's and rev-vdW-DF2's formation energies haven't been checked against measurements. The charge in mid-gap is +2 in r²SCAN+rVV10, +2 in HSE06, +1 in rev-vdW-DF2.", "r²SCAN+rVV10": {"program": "VASP, shifted towards our DFT code", "charge": 2, "energy_eV": 2.32}, "HSE06": {"program": "our DFT code", "charge": 2, "energy_eV": 2.47, "by_charge_with_fermi_level_at_valence_band_top_eV": {"+2": 2.14}}, "rev-vdW-DF2": {"program": "VASP, shifted towards our DFT code", "charge": 1, "energy_eV": 2.63}, "agreement": {"on_the_sign": "they agree", "spread_eV": 0.31, "spread_as_percent_of_the_mean_size": 13}}, "explaining_quantities": {"about": "These are for the first supercell, and the charges that came out stable, except those whose energy is only an estimate. Each functional relaxes from the last one's structure, and stops once it's predicted to gain under 8 meV more (16 in r²SCAN, after its first step), so distances may be a few hundredths of an Å off its own minimum, or still the last one's. One k-point can split bonds that should be equal, by as much as 6% for a soft centre in a narrow gap, and so a splitting of that size doesn't show a real distortion. A guest's move off its site may be false too. Orbitals are Kohn–Sham ones at the supercell's one k-point, which misses the band edges, and count from that functional's own valence-band top with no correction for the cell's charge, so they aren't transition levels. The nearest atoms needn't all be bonded.", "host_band_edges_on_r²SCAN+rVV10's_structure_with_the_mean_potentials_aligned": {"r²SCAN+rVV10": {"valence_band_top_eV": 0.0, "conduction_band_bottom_eV": 0.03}, "HSE06": {"valence_band_top_eV": -0.16, "conduction_band_bottom_eV": 0.11}}, "host_static_permittivity_in_r²SCAN_principal_values": [12.6, 22.2, 22.2], "r²SCAN+rVV10": {"moments_and_shares": "within VASP's atomic spheres", "by_charge": {"+2": {"no_atom_moved_in_this_functional": true, "nearest_atoms_Å": {"Sn": [2.5, 2.51, 2.52, 2.52], "O": [2.87, 2.9]}, "largest_move_of_a_host_atom_Å": 0.51, "the_cell's_moment_μB": 0, "highest_filled_orbital": {"eV": -0.43, "percent_on_the_guest": 2}, "lowest_empty_orbital": {"eV": 0.91, "percent_on_the_guest": 10}}}}, "HSE06": {"moments_and_shares": "Hirshfeld's and Voronoi's, in our DFT code", "by_charge": {"+2": {"nearest_atoms_Å": {"Sn": [2.51, 2.51, 2.53, 2.53], "O": [2.88, 2.89]}, "largest_move_of_a_host_atom_Å": 0.5, "the_cell's_moment_μB": 0, "highest_filled_orbital": {"eV": -0.48, "percent_on_the_guest": 2}, "lowest_empty_orbital": {"eV": 1.36, "percent_on_the_guest": 6}}}}, "DD-RSH-CAM": {"moments_and_shares": "Hirshfeld's and Voronoi's, in our DFT code", "by_charge": {"+2": {"nearest_atoms_Å": {"Sn": [2.53, 2.54, 2.55, 2.56], "O": [2.85, 2.87]}, "largest_move_of_a_host_atom_Å": 0.48, "the_cell's_moment_μB": 0, "highest_filled_orbital": {"eV": -0.45, "percent_on_the_guest": 2}, "lowest_empty_orbital": {"eV": 1.62, "percent_on_the_guest": 6}}}}}, "structure": {"host": {"relaxed_in": "r²SCAN+rVV10", "relaxed_by": "our DFT code", "origin_choice": 2, "cell": {"a": 3.795, "c": 4.767}, "sites": [["Sn", "2c", 0.25, 0.25, 0.2403], ["O", "2a", 0.75, 0.25, 0]], "starting_structure": "a measured one from the Crystallography Open Database"}, "defect_in_r²SCAN+rVV10": {"supercell_vectors_Å": [[7.589, -3.795, 4.767], [3.795, 7.589, -4.767], [-3.795, 7.589, 4.767]], "the_16_nearest_atoms_from_the_guest_by_charge_Å": {"+2": [["Sn", -1.83, 0.01, -1.71], ["Sn", 0.01, 1.84, 1.7], ["Sn", -0.01, -1.89, 1.67], ["Sn", 1.92, 0.0, -1.63], ["O", 0.06, 0.01, -2.87], ["O", 0.0, -0.03, 2.9], ["O", 1.93, -1.91, 2.55], ["O", 1.94, -1.93, -2.53], ["O", 1.95, 1.91, -2.55], ["O", -1.86, -1.91, -2.63], ["O", 1.94, 1.86, 2.6], ["O", -1.91, 1.89, 2.61], ["O", -1.88, 1.91, -2.65], ["O", -1.92, -1.94, 2.61], ["Sn", 1.85, 3.67, -1.19], ["Sn", 0.08, -2.0, -3.78]]}}}, "notes": {"on all the methods": ["Charges from +2 to 0 were calculated, in a supercell of 48 atoms whose images lie 9.7 Å apart. There, at one mean-value k-point, away from Γ, VASP relaxed 35 defect structures with PBEsol, and then, with r²SCAN+rVV10, the best at each charge that the defect held. A relaxation stops, often at its first step in the second functional, once it is predicted to gain under 4 meV more in the first or 8 meV in the second (16 after its first step), and that gain is counted. One that runs out of steps may have up to 50 meV left. The size correction (after Kumagai and Oba) uses a static permittivity of 13 to 22 by axis. That permittivity may not be converged. Of the structures in PBEsol, 24 began from random places, at charges of +2 and +1. Where PBEsol left other forms near the best there, the lowest few were relaxed in r²SCAN+rVV10 too. Last, four in PBEsol began from the best structure of a nearby charge. That stage found no clearly lower state that is counted. Since the first supercell's size can decide between close structures, three more of them, at charges of +2 and +1, were relaxed in r²SCAN+rVV10 in a larger one too. No clearly lower state came of that.", "No run was made at a negative charge, since the search stops where PBEsol shows no level of the defect's own for more electrons, so such a state isn't ruled out.", "Only its likeliest places and some random ones were calculated, so a lower one may have been missed.", "A guest that takes a host atom's site, and leaves that atom between the others, can count as this defect too, but the search often misses such forms. The values aren't compared with those of the two as separate defects, which may cost less.", "With so narrow a gap in r²SCAN the bands are far from parabolic, so the band mass is rough, and so is a shallow level's depth.", "Only the nearest neighbours are listed, so longer bonds may be left out.", "Every value leaves out spin–orbit coupling.", "The host was relaxed with its symmetry kept. On a coarser k-mesh that both codes took, VASP's gap with the supercell's PAW files differs from our DFT code's in HSE06 by +0.017 eV (+6.2%), and in DD-RSH-CAM by +0.030 eV (+8.4%).", "DD-RSH-CAM's share of exact exchange comes from the electronic permittivity in r²SCAN, and wasn't made self-consistent. Fitted to the screening in the random-phase approximation on r²SCAN's bands, its inverse range is 1.30 Å⁻¹.", "The search can still miss a lower structure. In 91 settled defects of a random sample, twelve further random starting structures at each charge that they held lowered the least energy at some Fermi level by over 0.1 eV in 11, in r²SCAN's first supercell. The median of those falls was 0.4 eV (17% of the gap), and the largest 1.9 eV. Counting unstable charges too, 27 of 424 states fell by over 0.1 eV. This record's values include no such further random structures.", "To scale any error here, 0.1 eV is 37% of this crystal's gap in HSE06. The tests and other runs of ours that the methods' notes cite mostly used earlier builds of the programs."], "on r²SCAN+rVV10": ["Aligned by the mean electrostatic potential, HSE06's valence-band top lies 0.16 eV below r²SCAN+rVV10's, and its conduction-band bottom 0.08 eV above r²SCAN+rVV10's, whose gap is 0.03 eV with the supercell's settings. Since its bands meet or nearly do, r²SCAN+rVV10's edges needn't be the same states as HSE06's, so whatever rests on them is rough. Unless it is said below, a deep level stays put while those edges move, so its depth changes by that edge's shift.", "With r²SCAN+rVV10, VASP also relaxed the states that are stable or nearly so in a larger supercell, of 100 atoms whose images lie 12.3 Å apart, and corrected them likewise. That changed their energies by +0.04 eV at +2 and −0.21 eV at +1. In that cell they and the perfect crystal were last relaxed with four k-points in place of one, which by itself changed their energies by up to 0.11 eV. The results include those changes, while the structures are the first cell's. Any other charge takes the change of the nearest one that was repeated. Counting from the valence-band top, the first cell alone gave (+2/+1) shallow, about 0.044 eV from the conduction-band bottom by a hydrogen-like model; (+1/0) shallow, about 0.011 eV from the conduction-band bottom by a hydrogen-like model.", "The level (+2/+1) is shallow: no deeper state of its electron was found by a search that began in PBEsol, and a hydrogen-like model with a calculated band mass of 0.28 free-electron masses binds it by roughly 0.044 eV. The level (+1/0) is shallow: no deeper state of its electron was found by a search that began in PBEsol, and a hydrogen-like model with a calculated band mass of 0.28 free-electron masses binds it by roughly 0.011 eV.", "At a charge of +2, it has 4 Sn at 2.51 Å and 2 O at 2.87 to 2.90 Å.", "At a charge of 0 it or the atoms near it can rearrange, but the best such structure that was found misses being stable by 0.29 eV where it comes nearest: it has 1 O at 2.21 Å and 4 Sn at 2.52 to 2.62 Å.", "These energies put the crystal 40 meV per atom above its competing phases of other formulas, so it is taken as level with them, which narrows the chemical potentials' range or fixes them. From its element at 0 K, whatever else that would form, it costs 0.41 eV less.", "O₂ is taken as no richer than at 1000 K and 1 bar, and all else is at 0 K.", "The chemical potentials rest on energies at 0 K in r²SCAN+rVV10, by our DFT code, of the elements, the host and any competing phases, each relaxed within its symmetry and searched for lower magnetic states in small cells. Those phases were picked from lists of known and predicted crystals by earlier calculations and learned potentials' estimates, so one may have been missed. Unmeasured cells that seem to be only the host with a little of the guest weren't counted."], "on HSE06": ["Our DFT code then relaxed the perfect cell and three of the defect's structures in HSE06, on the same lattice but without dispersion forces. The perfect cell's atoms moved by up to 0.01 Å, which gained 0.05 eV, and the defect's structures were given the same moves beforehand. The valence-band top and the gap of 0.33 eV are HSE06's by our DFT code for the crystal's own cell, whose atoms were relaxed likewise, but on a k-mesh and with its symmetry kept. That widened the gap by 0.06 eV.", "At each structure's end our DFT code searched for a lower electronic state, with the net spin free. The atoms were held in that search, so it can miss a state that is lower only once they have moved. For the states that count it found none more than 0.03 eV lower.", "With r²SCAN+rVV10, VASP also relaxed the states that are stable or nearly so in a larger supercell, of 100 atoms whose images lie 12.3 Å apart, and corrected them likewise. That changed their energies by +0.04 eV at +2 and −0.21 eV at +1. In that cell they and the perfect crystal were last relaxed with four k-points in place of one, which by itself changed their energies by up to 0.11 eV. HSE06 wasn't run in that cell, and its energies at those charges are given the same changes. Any other charge takes the change of the nearest one that was repeated.", "As the Fermi level rises through the gap, the defect's charge goes from +2 to +1, then 0. (+2/+1) is shallow: no deeper state of its electron was found, and a hydrogen-like model with a calculated band mass of 0.28 free-electron masses binds it by roughly 0.044 eV. (+1/0) is shallow: no deeper state of its electron was found, and a hydrogen-like model with a calculated band mass of 0.28 free-electron masses binds it by roughly 0.011 eV. No negative state was found to be stable in the gap.", "Counting from the valence-band top, the study from r²SCAN+rVV10's energies, in HSE06's gap of 0.27 eV on r²SCAN's structure, has (+2/+1) shallow, about 0.044 eV from the conduction-band bottom by a hydrogen-like model; (+1/0) shallow, about 0.011 eV from the conduction-band bottom by a hydrogen-like model.", "At a charge of +2, it has 4 Sn at 2.51 to 2.53 Å and 2 O at 2.88 Å.", "At a charge of 0 it can rearrange, but the best such structure that was found misses being stable by 0.44 eV where it comes nearest: it has 1 O at 2.20 Å and 4 Sn at 2.55 to 2.66 Å.", "The defect's own relaxation in HSE06 gained 0.01 eV at +2, 0.01 eV at +1 and 0.02 eV at 0.", "A shallow level's depth isn't the hybrid's own, since the model takes the mass and permittivity that the study in r²SCAN used."], "on DD-RSH-CAM": ["Our DFT code then relaxed the perfect cell and three of the defect's structures in DD-RSH-CAM, on the same lattice but without dispersion forces. The perfect cell's atoms moved by up to 0.03 Å, which gained 0.26 eV, and the defect's structures were given the same moves beforehand. The valence-band top and the gap of 0.56 eV are DD-RSH-CAM's by our DFT code for the crystal's own cell, whose atoms were relaxed likewise, but on a k-mesh and with its symmetry kept. That widened the gap by 0.20 eV. DD-RSH-CAM's share of exact exchange falls from 100% at short range to 13% at long range, which is the inverse of the crystal's electronic permittivity, and is half way between at 0.4 Å.", "At each structure's end our DFT code searched for a lower electronic state, with the net spin free. The atoms were held in that search, so it can miss a state that is lower only once they have moved. For the states that count it found none more than 0.03 eV lower.", "With r²SCAN+rVV10, VASP also relaxed the states that are stable or nearly so in a larger supercell, of 100 atoms whose images lie 12.3 Å apart, and corrected them likewise. That changed their energies by +0.04 eV at +2 and −0.21 eV at +1. In that cell they and the perfect crystal were last relaxed with four k-points in place of one, which by itself changed their energies by up to 0.11 eV. DD-RSH-CAM wasn't run in that cell, and its energies at those charges are given the same changes. Any other charge takes the change of the nearest one that was repeated.", "As the Fermi level rises through the gap, the defect's charge goes from +2 to +1, then 0. (+2/+1) is shallow: no deeper state of its electron was found, and a hydrogen-like model with a calculated band mass of 0.28 free-electron masses binds it by roughly 0.044 eV. (+1/0) is shallow: no deeper state of its electron was found, and a hydrogen-like model with a calculated band mass of 0.28 free-electron masses binds it by roughly 0.011 eV. No negative state was found to be stable in the gap.", "Counting from the valence-band top, the study from r²SCAN+rVV10's energies, in HSE06's gap of 0.3 eV, has (+2/+1) shallow, about 0.044 eV from the conduction-band bottom by a hydrogen-like model; (+1/0) shallow, about 0.011 eV from the conduction-band bottom by a hydrogen-like model.", "At a charge of +2, it has 4 Sn at 2.53 to 2.56 Å and 2 O at 2.86 Å.", "At a charge of 0 it can rearrange, but the best such structure that was found misses being stable by 0.28 eV where it comes nearest: it has 1 O at 2.19 Å and 3 Sn at 2.56 to 2.65 Å.", "The defect's own relaxation in DD-RSH-CAM gained 0.02 eV at +2, 0.03 eV at +1 and 0.04 eV at 0.", "A shallow level's depth isn't the hybrid's own, since the model takes the mass and permittivity that the study in r²SCAN used. In our tests on oxides of Zn, Cd or main-group metals, DD-RSH-CAM's gap was usually wider than the measured one, in nine of them by 0.7 eV on average. So this gap may be too wide, and levels may lie nearer one edge or both than is given."]}, "run_times": ["HSE06 single point, with a search for lower states, in our DFT code (48 atoms): 15 s on one H200.", "HSE06 relaxation, with a search for lower states, in our DFT code (48 atoms): 11 s on one H100.", "HSE06 band edges of the host in our DFT code (4 atoms): 5 s on 16 vCPUs (AMD EPYC).", "HSE06 relaxation of the host's own cell in our DFT code (4 atoms): 30 s on 8 vCPUs (Intel Xeon).", "HSE06 band edges of the host in our DFT code (4 atoms): 15 s on 8 vCPUs (AMD EPYC).", "HSE06 relaxation, with a search for lower states, in our DFT code, 3 runs (49 atoms): 510 to 1,286 s each on 8 vCPUs (Intel Xeon).", "DD-RSH-CAM single point, with a search for lower states, in our DFT code (48 atoms): 27 s on one H200.", "DD-RSH-CAM relaxation, with a search for lower states, in our DFT code (48 atoms): 12 s on one H200.", "DD-RSH-CAM band edges of the host in our DFT code (4 atoms): 12 s on 16 vCPUs (AMD EPYC).", "DD-RSH-CAM relaxation of the host's own cell in our DFT code (4 atoms): 20 s on 8 vCPUs (AMD EPYC).", "DD-RSH-CAM band edges of the host in our DFT code (4 atoms): 45 s on 8 vCPUs (Intel Xeon).", "DD-RSH-CAM relaxation, with a search for lower states, in our DFT code, 3 runs (49 atoms): 688 to 1,971 s each on 8 vCPUs (Intel Xeon).", "HSE06 single point of a reference in our DFT code (2 atoms): 28 s on 8 vCPUs (AMD EPYC).", "r²SCAN+rVV10 single point, with a search for lower states, in our DFT code, 2 runs (48 to 49 atoms): 29 to 40 s each on 8 vCPUs (AMD EPYC).", "r²SCAN+rVV10 single point of a reference in our DFT code (2 atoms): 6 s on 8 vCPUs (AMD EPYC)."]}